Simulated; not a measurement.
{"formula": "ScTaO4", "space_group": "P2/c", "property": "core-level shift in X-ray photoemission", "of": {"line": "Ta 4f", "reference": "tantalum, in space group 229"}, "method": {"name": "r²SCAN without spin–orbit coupling, with a core electron taken out of one atom in a supercell of 48 atoms, and the valence electrons relaxed (ΔSCF). Our own script subtracts the reference crystal's result", "program": "VASP 6.6.1, with our DFT code and pydefect 0.10.1 for a charged supercell's images", "known_error": "In our tests on 16 lines of oxides with a gap, 11 shifts were 0.4 to 1.5 eV above the measured ones, by 1.1 on average, and the others, which were Ti's and those of the narrow-gap Bi₂O₂Se, were up to 0.8 below them."}, "notes": ["The hole leaves the supercell charged. The screening part includes a correction of +0.54 eV for its periodic images, with the electrons' permittivity of 4.5 to 4.9 that our DFT code gives in r²SCAN.", "Counted from the valence band's top, as the known error's measurements of such crystals are too, a shift tells as much of that top as of the atom's charge. Counted from the Fermi level, as most spectra are, the line would lie higher by up to that top's real distance from the conduction band. The top is r²SCAN's, whose error differs between kinds of state, so a small shift between two crystals with unlike tops may be the functional's.", "A positive shift is a higher binding energy than the reference's. The initial-state part is from the level's depth in the ground state, and the screening part is positive where the hole is screened less well than in the reference. Satellites, vibrations and surfaces are left out.", "The level's depth is from the crystal's own cell, and the screening part from two runs of the supercell with the same settings, with the hole and without. There the hole's atom is a species of its own, and the others may have softer PAW files.", "The reference was calculated at its measured structure.", "The remaining notes are on the crystal's structure and ground state.", "In a wide-gap oxide of Ti, V, Nb, Ta, Mo or W, the gap in r²SCAN is typically 0 to 15% below the measured edge of absorption, by our tests."], "caution": "The crystal's structure or ground state is in some doubt; see the notes after the results.", "values": {"binding_energy_from_the_valence_band_top_eV": 23.35, "binding_energy_shift_eV": 1.75, "initial_state_part_eV": -0.16, "screening_part_eV": 1.91, "counted_from": "the valence band's top", "reference_counted_from": "the Fermi level"}, "structure": {"cell": {"a": 4.806, "b": 5.69, "c": 5.111, "beta": 91.41}, "sites": [["Sc", "2e", 0, 0.177, 0.25], ["Ta", "2f", 0.5, 0.6777, 0.25], ["O", "4g", 0.2358, 0.1159, 0.5944], ["O", "4g", 0.2824, 0.3932, 0.0646]], "relaxed_in": "r²SCAN", "starting_structure": "a calculated one from the Materials Project"}, "ground_state": {"method": "r²SCAN", "program": "our DFT code", "energy_above_hull_meV_per_atom": 0, "magnetic_order": "none"}, "notes_on_the_results": {"notes": ["The remaining notes are on the crystal's structure and ground state.", "Learned potentials relaxed some other structures of this formula and put them higher, and DFT didn't calculate them, so one may still be lower."]}, "run_times": {"this_property": ["Our DFT code, r²SCAN DFPT permittivity and Born charges with their ground state (12 atoms, 72 k-points, further k-points of its own for the field's response): 8 s on 16 vCPUs (AMD EPYC).", "pydefect, image-charge correction: 1 s on 4 vCPUs (AMD EPYC).", "Its runs, timed or not, include those on its reference."]}}